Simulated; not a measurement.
{"formula": "Ra2LuMoO6", "space_group": "Immm", "property": "refractive index and optical absorption", "method": {"name": "r²SCAN+U by independent particles, moved to HSE06's gap, without excitons, local fields, phonons or spin–orbit coupling", "program": "dft", "known_error": "We have no test on magnets, and in our tests on 54 other crystals with direct gaps over 1.2 eV, it missed the refractive index measured below the gap by 3% on average."}, "notes": ["In a magnet one shift for all transitions is crude, and those within an ion's own shell, which colour many such crystals, are missing.", "Spin–orbit coupling, which is left out, may change the gap and this spectrum.", "r²SCAN puts lutetium's filled 4f level too high, so it may form the valence top here or mix into it, where a real crystal's doesn't.", "The onsets share the error of HSE06's gap. In our one test on a magnet of a 4d or 5d metal HSE06's gap was about 2 eV wider than the measured one, and in 44 magnetic insulators of 3d metals it missed by 0.7 eV on average.", "The remaining notes are on the crystal's structure and ground state.", "Nearly all the compounds of Ra from which the hull is built are copies of like elements' compounds, so a missing competing phase is likelier than usual.", "The gap in r²SCAN+U may be too narrow, but a U on Mo or W can also open a gap in a crystal that is really a metal.", "r²SCAN+U can choose the wrong magnetic order, or give one to a crystal that really has none.", "A U can give moments to a compound with one d electron that really has none, as it does the metal SrVO₃, and VO₂, whose ions really pair.", "With a U, an order of the d orbitals can distort a crystal far more than it really does."], "caution": "Some of these results are doubtful; see the notes after them.", "structure": {"cell": {"a": 5.908, "b": 5.971, "c": 8.48}, "sites": [["Ra", "4i", 0, 0, 0.2508], ["Lu", "2b", 0, 0.5, 0.5], ["Mo", "2d", 0.5, 0, 0.5], ["O", "4j", 0.5, 0, 0.2609], ["O", "8n", 0.233, 0.2626, 0]], "relaxed_in": "r²SCAN+U (U = 2.7 eV on Mo)", "starting_structure": "a guess, made by putting other elements into another crystal's structure, with its cell estimated from like compounds, by learned potentials and a fit to DFT's volumes"}, "values": {"refractive_index_at_long_wavelengths": 2.3, "electronic_permittivity": 5.27, "refractive_index_at_589_nm": 2.41, "refractive_index_at_589_nm_by_polarisation": {"along a": 2.43, "along b": 2.37, "along c": 2.43}, "birefringence_at_long_wavelengths": 0.048, "birefringence_at_589_nm": 0.578, "abbe_number": null, "onset_of_direct_absorption_at_1_per_μm_eV": 1.6, "onset_above_band_gap_eV": 0.55, "onset_of_direct_absorption_at_10_per_μm_eV": 1.66, "direct_absorption_at_589_nm_per_μm": 0.23, "efficiency_of_an_ideal_solar_cell_0.5_μm_thick_by_direct_absorption_percent": 10.5}, "ground_state": {"method": "r²SCAN+U", "program": "dft", "energy_above_hull_meV_per_atom": 0, "magnetic_order": "antiferromagnetic"}, "notes_on_the_results": {"notes": ["Every transition is moved up by 0.27 eV, which makes the least direct gap 1.07 eV, as in HSE06. That is also its band gap, to within 0.02 eV.", "The transition across r²SCAN+U's least direct gap is forbidden or nearly so: its Kane energy 2|p|²/m is under 0.01 eV. The first transition at that point whose mean Kane energy is 1 eV or more lies 2.17 eV higher.", "Direct absorption that is under 1 per μm, but can still matter in a thick piece, begins at the least direct gap of 1.07 eV.", "The polarisations' onsets lie close together: their spread, from where one reaches 1 per μm to where all do, is 0.06 eV.", "Up to 8 eV, the mean ε₂, smoothed by 0.1 eV, has peaks of 2.1 at 1.7 eV, 1.1 at 2.2 eV, 4.0 at 4.2 eV and 7.6 at 7.7 eV.", "Light of 589 nm lies above the direct gap, so the index there is the real part of a complex one, which we haven't tested and which can change fast with the wavelength. The mean index rises by 0.1712 from 656 to 486 nm, for an Abbe number of 8.3, which doesn't count, since the crystal absorbs at or near those wavelengths.", "Sunlight (AM1.5G) offers 45.3 mA/cm² above the band gap of 1.06 eV, of which a film 500 nm thick on a mirror, with no reflection at its front, absorbs 15.5. With only the radiative loss of a perfect absorber with that gap, a film's efficiency would be 10.5%.", "The order of its spins splits polarisations that the given structure makes alike, so the spread of the onsets is unsure, and the birefringence may owe something to that order.", "HSE06 can hold up moments and open a false gap in a compound of a 4d or 5d metal that is really a metal, as many ruthenates and molybdates are.", "The remaining notes are on the crystal's structure and ground state.", "The crystal's relaxation began in space group Fm-3m with 10 atoms in the primitive cell, and didn't keep that symmetry."]}, "run_times": {"this_property": ["HSE06 single point with band energies, 2 runs (20 atoms, 18 k-points, bands at 4 k-points, spin-polarised): 49 to 64 s each on 32 vCPUs (Intel Xeon).", "PBEsol+U single point, 2 runs (20 atoms, 15 k-points, spin-polarised): 31 to 38 s each on 4 vCPUs (Intel Xeon).", "PBEsol+U search for the lowest filling of the orbitals (20 atoms, 15 k-points, spin-polarised, light settings): 4.5 min on 4 vCPUs (Intel Xeon).", "r²SCAN+U single point with independent-particle optics, 2 runs (20 atoms, 200 k-points, spin-polarised): 52 s (1 k-point for the optics, 67 empty bands) and 48 min (103 empty bands, k·p interpolation between the k-points) on 16 vCPUs.", "Together these used 14 vCPU-hours."]}}